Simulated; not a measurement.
{"formula": "KCuAsO4", "space_group": "I-4", "property": "band gap", "method": {"name": "HSE06, without phonons or spin–orbit coupling", "program": "dft", "known_error": "In our tests on nine magnetic oxides of copper, HSE06's gap was always wider than the measured one, by 1.4 eV on average."}, "notes": ["Excitations within a partly filled d shell can absorb light far below this gap.", "Coordinates of k are in the reciprocal axes of the conventional cell.", "The remaining notes are on the crystal's structure and ground state.", "r²SCAN can choose the wrong magnetic order, or give one to a crystal that really has none."], "caution": "The crystal's structure or ground state is in some doubt; see the notes after the results.", "values": {"band_gap_eV": 3.76, "gap_type": "direct", "valence_top_at": "zone-boundary point k = (0, 0, 1)", "conduction_bottom_at": "zone-boundary point k = (0, 0, 1)", "least_direct_gap_eV": 3.76, "sizes_of_the_largest_moments_within_atomic_spheres_μB": {"Cu": 0.78}}, "structure": {"cell": {"a": 5.822, "c": 6.567}, "sites": [["K", "2a", 0, 0, 0], ["Cu", "2b", 0, 0, 0.5], ["As", "2c", 0, 0.5, 0.25], ["O", "8g", 0.1177, 0.2853, 0.3899]], "relaxed_in": "r²SCAN", "starting_structure": "a calculated one from the Alexandria database"}, "ground_state": {"method": "r²SCAN", "program": "dft", "energy_above_hull_meV_per_atom": 74, "band_gap_eV": 1.28, "magnetic_order": "ferromagnetic"}, "notes_on_the_results": {"notes": ["Both edges belong to the minority spin.", "The remaining notes are on the crystal's structure and ground state.", "The crystal lies 74 meV per atom above another structure of this formula, one from our own calculations in space group P-1."]}, "run_times": {"this_property": ["HSE06 single point with band energies (7 atoms, 4×4×4 k-mesh, bands at 2 k-points, spin-polarised): 25 s on 16 vCPUs (Intel Xeon)."]}}